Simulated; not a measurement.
{"formula": "Ca2NiSn2", "space_group": "C2/m", "property": "electric field gradients and quadrupole couplings", "method": {"name": "r²SCAN", "program": "our DFT code", "known_error": "In our tests on 74 crystals, 83 quadrupole couplings of various elements lay typically 10% from the measured ones, and within 25% four times in five, though small ones can be far off."}, "notes": ["The gradients are for atoms at rest. Vzz is the tensor's principal value of largest size. A coupling is the size of eQVzz/h, for the isotope's tabulated quadrupole moment Q (Stone, IAEA, INDC(NDS)-0833, 2021). A site's number counts its element's sites in the structure's order.", "Spin–orbit coupling is left out, which can move the gradients at and beside Sn. In our tests it moved some heavy elements' by next to nothing, and Bi's in Bi₂Se₃ by over half.", "The gradient at Ni is less sure than the known error says. In our repeats of gradients over 0.3 × 10²¹ V/m² that passed our other checks, our DFT code's and VASP's sizes differed by over a quarter at 17 of 48 sites of Ni and 12 of 44 of Ir, against 4% of all others."], "caution": "Some of these results are doubtful; see the notes after them.", "structure": {"cell": {"a": 11.145, "b": 4.545, "c": 10.997, "beta": 117.95}, "sites": [["Ca", "4i", 0.0015, 0, 0.3343], ["Ca", "4i", 0.186, 0, 0.1093], ["Ni", "4i", 0.279, 0, 0.6483], ["Sn", "4i", 0.3364, 0, 0.438], ["Sn", "4i", 0.4876, 0, 0.1278]], "relaxed_in": "r²SCAN", "starting_structure": "a calculated one from the Materials Cloud three-dimensional crystals database, as copied in the data set Massive Atomic Diversity"}, "values": {"sites": {"Ca1": {"Vzz_1e21_V_per_m2": -0.72, "asymmetry": 0.9, "Vzz_axis": "at 59° to its shortest bond (to Sn)", "isotope": "43Ca", "quadrupole_coupling_size_MHz": 0.711, "highest_NQR_line_MHz": 0.139}, "Ca2": {"Vzz_1e21_V_per_m2": 0.96, "asymmetry": 0.44, "Vzz_axis": "along b", "isotope": "43Ca", "quadrupole_coupling_size_MHz": 0.947, "highest_NQR_line_MHz": 0.199}, "Ni": {"Vzz_1e21_V_per_m2": 2.01, "asymmetry": 0.24, "isotope": "61Ni", "quadrupole_coupling_size_MHz": 7.87, "highest_NQR_line_MHz": 3.98}, "Sn1": {"Vzz_1e21_V_per_m2": 15.5, "asymmetry": 0.87}, "Sn2": {"Vzz_1e21_V_per_m2": 14.3, "asymmetry": 0.13}}}, "ground_state": {"method": "r²SCAN", "program": "our DFT code", "energy_above_hull_meV_per_atom": 0, "magnetic_order": "none"}, "notes_on_the_results": {"notes": ["At Ni, Sn1 and Sn2, a coarser mesh of k-points may change the gradient by up to a quarter, or by 0.04 × 10²¹ V/m² where it is small.", "Where the asymmetry is near 1, Vzz's sign and axis say little."]}, "run_times": {"this_property": ["Our DFT code, r²SCAN single point with electric field gradients, 2 runs (10 atoms): 20 s (960 k-points) and 61 s (1,620 k-points) on 16 vCPUs (AMD EPYC)."]}}